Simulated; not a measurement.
{"formula": "Co4ZnGe2", "space_group": "R-3m", "property": "altermagnetism and spin splitting", "method": {"name": "r²SCAN", "program": "dft", "known_error": "Its classing of a given order agreed with a second analysis for all 137 antiferromagnets in our tests, so it is as sure as the calculated order and structure."}, "notes": ["In the calculated order, spins are opposed in 1/3 of the Co1–Co1 pairs at 2.76 Å and in 2/3 of the Co1–Co2 pairs at 2.77 Å. An element's sites are numbered as they come in the structure. The real crystal's pattern can be another.", "The remaining notes are on the crystal's structure and ground state.", "r²SCAN puts the magnetic metals Cr, Fe and Co too low in energy beside many of their compounds, so one that has been made can seem unstable, most of all where that element is among its competing phases."], "caution": "The crystal's structure or ground state is in some doubt; see the notes after the results.", "structure": {"cell": {"a": 3.919, "c": 19.288}, "sites": [["Co", "6c", 0, 0, 0.1258], ["Co", "6c", 0, 0, 0.3767], ["Zn", "3a", 0, 0, 0], ["Ge", "6c", 0, 0, 0.2456]], "relaxed_in": "r²SCAN", "starting_structure": "a calculated one from the Alexandria database"}, "values": {"is_altermagnet": false, "largest_spin_moment_within_a_sphere_μB": 0.63}, "ground_state": {"method": "r²SCAN", "program": "dft", "energy_above_hull_meV_per_atom": 177, "magnetic_order": "antiferromagnetic"}, "notes_on_the_results": {"notes": ["It isn't an altermagnet, since a translation takes one spin's atoms to the other's, which makes the two spins' bands the same at every k-point. None of the orders that were searched is one.", "The remaining notes are on the crystal's structure and ground state.", "DFT often gives a metal weak moments that the real one lacks, so this one's may not be real."]}}